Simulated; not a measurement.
{"formula": "TaPd6Pt", "space_group": "I4/mmm", "property": "orbital make-up of the electronic states", "method": {"name": "r²SCAN, with Löwdin's projections of the states", "program": "our DFT code", "known_error": "In our tests on 61 crystals, our DFT code and VASP agreed within 0.05 eV on a centre and 1 point on a share nine times in ten, but another choice of orbitals often changes a share by 10 to 60% of itself, and typically moves a centre by 0.1 eV, or by 0.3 for an early metal's d and 0.7 for a metal's p."}, "notes": ["Our DFT code projects the states on free atoms' orbitals, made orthogonal by Löwdin's method, and our own script averages over energy, so counts and shares are approximate.", "A shell's centre is the mean energy of the middle 80% of its filled states, over all its element's atoms, and its marks are the means around their 10% and 90% points. Its count includes its share of the bonds, so a formally empty shell has one too.", "Energies are from the Fermi level, and states are counted down to −12 eV, or −17 for Ta 5d. A shell may have gaps between its marks, so its centre is a mean and needn't be a level. Weight in a distant band can pull a mark far out, and the centre too.", "Densities of states are of both spins, and are converged to about 5%, except beside narrow peaks and in dips. Those at the Fermi level are averaged over about 0.1 eV, so beside a steep edge they take in its tail.", "The rest of the states lies in shells that aren't named, such as most elements' outer s, or in no orbital, as between the atoms. Most metals' empty p shells aren't projected on, so their neighbours' counts and shares take in part of that weight.", "These states are calculated without spin–orbit coupling, which would split Pt 5d and Ta 5d."], "structure": {"cell": {"a": 3.949, "c": 15.559}, "sites": [["Ta", "2a", 0, 0, 0], ["Pd", "4e", 0, 0, 0.2519], ["Pd", "8g", 0, 0.5, 0.1217], ["Pt", "2b", 0, 0, 0.5]], "relaxed_in": "r²SCAN", "starting_structure": "a calculated one from the Alexandria database"}, "values": {"filled_shells": {"Ta 5d": {"electrons_per_atom": 3.6, "centre_eV": -3.82, "lower_mark_eV": -6.0, "upper_mark_eV": -1.2}, "Pd 4d": {"electrons_per_atom": 9.3, "centre_eV": -2.88, "lower_mark_eV": -5.1, "upper_mark_eV": -0.8}, "Pt 5d": {"electrons_per_atom": 8.9, "centre_eV": -3.94, "lower_mark_eV": -5.9, "upper_mark_eV": -1.2}}, "states_at_the_fermi_level_per_eV_per_atom": 0.39, "mean_states_per_eV_per_atom_in_ranges_from_the_fermi_level": {"−1.5 to 0 eV": 1.19, "−0.3 to 0 eV": 0.65, "0 to 0.3 eV": 0.39, "0 to 1.5 eV": 0.55}, "shares_at_the_fermi_level_percent": {"Pd 4d": 69, "Ta 5d": 8, "Pt 5d": 7, "the rest": 16}, "states_at_the_fermi_level_per_eV_per_atom_of_its_element": {"Ta 5d": 0.26, "Pd 4d": 0.36, "Pt 5d": 0.22}}, "ground_state": {"method": "r²SCAN", "program": "our DFT code", "energy_above_hull_meV_per_atom": 16, "magnetic_order": "none"}, "notes_on_the_results": {"notes": ["Within 1.5 eV of the Fermi level the density of states, per eV and atom and averaged over about 0.1 eV, is highest (1.63) at −0.75 eV. Within 1.5 eV of the Fermi level it is lowest (0.28) at the upper end of that range."]}, "run_times": {"this_property": ["Our DFT code, r²SCAN single point with density of states (8 atoms, 9×9×9 k-mesh, 17×17×17 k-mesh for the density of states): 20 s on 16 vCPUs (AMD EPYC)."]}}